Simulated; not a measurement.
{"formula": "Pd4AlSn", "space_group": "Pnma", "property": "relaxed structure and formation energy", "method": {"name": "r²SCAN", "program": "dft", "known_error": "On alloys and other crystals with few anions or none in our tests, it missed measured formation enthalpies by 0.05 eV per atom and volumes by 1.5% on average. Its competing phases and elements may have used any of our builds. Put on one zero, their energies agreed within 0.13 meV per atom in nine of ten, but about one magnetic run in fifty ended in another state."}, "notes": ["A learned potential took the relaxation's first steps, and DFT finished it. No distortion of lower symmetry was looked for, except any that an order of spins or orbitals brings, so the crystal may be unstable against one.", "The values with spin–orbit coupling rest on a further run, with no atom moved. All the others leave it out.", "The hull is built from a list of measured and predicted phases of these elements, in the same method. Most of those were relaxed by a learned potential and then loosely by DFT, which in a few left the potential's cell as it was.", "In our tests the cohesive energies of 22 transition metals missed by 0.4 eV per atom on average, and a compound carries its elements' errors in proportion.", "The states at the Fermi level are averaged over about 0.1 eV.", "A label such as Pd1 counts that element's sites, in the structure's order.", "The formation energy is relative to fcc Pd (ferromagnetic in r²SCAN, unlike the real metal; the moments lower that metal by about 10 meV per Pd atom), fcc Al and grey Sn.", "Our list of phases has no other structure of this formula, so none was compared.", "r²SCAN puts grey tin, the reference for Sn, about 0.1 eV per atom too far below white tin, the metal (against the real difference in Mehl et al., arXiv:2010.07168). So a metal's formation energy can be about 0.1 eV too high for each Sn atom, as our fit to measured intermetallics also finds, with a wide scatter. That changes its energy above the hull only where elemental Sn is a competing phase."], "values": {"formation_energy_eV_per_atom": -0.649, "energy_above_hull_meV_per_atom": 29, "cohesive_energy_eV_per_atom": 4.52, "band_gap_eV": 0.0, "states_at_fermi_level_per_eV_per_atom": 0.33, "unenhanced_sommerfeld_coefficient_mJ_per_K2_per_mol_of_atoms": 0.78, "density_g_per_cm3": 9.98, "volume_Å3_per_atom": 15.85, "magnetic_order": "none", "formation_energy_with_spin_orbit_eV_per_atom": -0.643, "band_gap_with_spin_orbit_eV": 0.0, "states_at_fermi_level_with_spin_orbit_per_eV_per_atom": 0.33, "dimensions_of_bonding": 3, "is_polar": false, "nearest_neighbours_Å": {"Pd–Al": 2.49, "Pd–Sn": 2.62}, "neighbours": {"Pd1": "3 Al (2 at 2.51 and 1 at 2.59 Å), 1 Sn at 2.62 Å and 7 Pd at 2.75 to 3.08 Å", "Pd2": "4 Sn (2 at 2.75 and 2 at 2.78 Å), 1 Al at 2.83 Å and 6 Pd (2 at 2.84, 2 at 2.89 and 2 at 3.07 Å)", "Pd3": "3 Al (2 at 2.57 and 1 at 2.61 Å), 2 Sn at 2.86 Å and 6 Pd (2 at 2.94, 2 at 2.97 and 2 at 3.05 Å)", "Pd4": "2 Al at 2.49 Å, 2 Sn at 2.64 and 2.71 Å and 7 Pd at 2.89 to 3.08 Å", "Al": "9 Pd at 2.49 to 2.83 Å", "Sn": "9 Pd at 2.62 to 2.86 Å and 2 Sn at 3.31 Å"}, "shortest_distances_of_other_pairs_Å": {"Al–Al": 3.31, "Al–Sn": 3.94}, "lowest_mixture_of_other_formulas": [{"formula": "Pd2Al", "space_group": "Pnma", "share_of_atoms": 0.5, "formation_energy_eV_per_atom": -0.828, "structure_is_from": "the Materials Project"}, {"formula": "Pd2Sn", "space_group": "Pnma", "share_of_atoms": 0.5, "formation_energy_eV_per_atom": -0.528, "structure_is_from": "the Materials Project"}], "energy_above_that_mixture_meV_per_atom": 29}, "structure": {"cell": {"a": 7.043, "b": 3.313, "c": 16.301}, "sites": [["Pd", "4c", 0.0151, 0.25, 0.0669], ["Pd", "4c", 0.0517, 0.25, 0.7947], ["Pd", "4c", 0.1222, 0.25, 0.5528], ["Pd", "4c", 0.1313, 0.25, 0.3429], ["Al", "4c", 0.2516, 0.25, 0.9453], ["Sn", "4c", 0.2631, 0.25, 0.1868]], "relaxed_in": "r²SCAN", "before_relaxation": {"source": "a calculated one from the Alexandria database", "space_group": "Pnma", "cell": {"a": 7.197, "b": 3.208, "c": 16.84}, "sites": [["Pd", "4c", 0.023, 0.25, 0.0671], ["Pd", "4c", 0.0464, 0.25, 0.7949], ["Pd", "4c", 0.1159, 0.25, 0.554], ["Pd", "4c", 0.1355, 0.25, 0.3407], ["Al", "4c", 0.2501, 0.25, 0.946], ["Sn", "4c", 0.2684, 0.25, 0.1863]]}}, "notes_on_the_results": {"notes": ["No lower state came from starting with parallel spins."]}, "run_times": {"relaxation_and_ground_state": ["The learned potential PET-MAD, first guess at the structure, which DFT may not use (24 atoms): 13 s on 4 vCPUs (AMD EPYC).", "r²SCAN single point, 2 runs (24 atoms): 42 s (96 k-points, light settings) and 45 s (30 k-points, spin-polarised) on 4 vCPUs (Intel Xeon).", "r²SCAN single point, 3 runs (24 atoms): from 25 s (96 k-points, spin-polarised, light settings) to 30 s (315 k-points) on 16 vCPUs (Intel Xeon), summing to 81 s.", "r²SCAN relaxation (24 atoms, 108 k-points, 5 steps): 24 s on 16 vCPUs (Intel Xeon).", "r²SCAN single point with band energies (24 atoms, 120 k-points, bands at 142 k-points): 23 s on 16 vCPUs (AMD EPYC).", "r²SCAN single point with density of states (24 atoms, 72 k-points, 576-point k-mesh for the density of states): 46 s on 16 vCPUs (Intel Xeon).", "r²SCAN+SOC single point with density of states (24 atoms, 72 k-points, 576-point k-mesh for the density of states): 2.8 min on 16 vCPUs (Intel Xeon).", "Together these used 97 vCPU-minutes."]}}